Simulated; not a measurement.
{"formula": "Li8SnO6", "space_group": "R-3", "property": "band gap", "method": {"name": "HSE06, without phonons or spin–orbit coupling, but for the values that name the coupling", "program": "dft"}, "notes": ["HSE06's band edges were sought on its k-mesh, at points where the ground state's bands lie at or near their edges, and where its own levels pointed to a narrower gap. So a place that symmetry doesn't fix is usually taken from those bands, and is only rough.", "The change that spin–orbit coupling makes to the gap is from HSE06 made self-consistent with it.", "Coordinates of k are in the reciprocal axes of the conventional cell."], "structure": {"cell": {"a": 5.44, "c": 15.24}, "sites": [["Li", "6c", 0, 0, 0.3449], ["Li", "18f", -0.0195, 0.3552, 0.1205], ["Sn", "3a", 0, 0, 0], ["O", "18f", -0.0125, 0.3039, 0.9188]], "relaxed_in": "r²SCAN", "starting_structure": "a measured one from the Crystallography Open Database"}, "values": {"band_gap_eV": 5.92, "gap_type": "indirect", "valence_top_at": "near k = (0.17, −0.09, 0.79)", "conduction_bottom_at": "Γ", "least_direct_gap_eV": 5.95, "least_direct_gap_at": "Γ", "band_gap_with_spin_orbit_eV": 5.92, "least_direct_gap_with_spin_orbit_eV": 5.95}, "ground_state": {"method": "r²SCAN", "program": "dft", "energy_above_hull_meV_per_atom": 0, "band_gap_eV": 4.88, "band_gap_with_spin_orbit_eV": 4.88, "magnetic_order": "none"}, "notes_on_the_results": {"on_the_method": {"known_error": "In our tests on crystals other than halides to which it gave 4 to 6 eV, HSE06 missed 14 measured band gaps by 0.4 eV on average, nearly always too narrow, and 28 edges of absorption by as much, either way."}}, "run_times": {"this_property": ["HSE06 single point with band energies, 2 runs (15 atoms): 10 s (3×3×3 k-mesh, bands at 1 k-point) and 14 s (50 k-points, bands at 3 k-points) on 16 vCPUs (AMD EPYC).", "HSE06+SOC single point with band energies (15 atoms, 3×3×3 k-mesh, bands at 1 k-point): 78 s on 16 vCPUs (Intel Xeon).", "Together these used 27 vCPU-minutes."]}}